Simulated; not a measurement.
{"formula": "La4Mn6O19", "space_group": "I23", "property": "electric field gradients and quadrupole couplings", "method": {"name": "r²SCAN+U (U = 1.7 eV on Mn)", "program": "dft", "known_error": "In our tests on 74 crystals, none a known magnet or with a U, 83 quadrupole couplings lay typically 10% from the measured ones, but small ones can be far off, and in four salts with nearly degenerate d orbitals Fe's Mössbauer splittings were mostly 1.6 to 3 times too large."}, "notes": ["The gradients are for atoms at rest. Vzz is the tensor's principal value of largest size. A coupling is the size of eQVzz/h, for the isotope's tabulated quadrupole moment Q (Stone, IAEA, INDC(NDS)-0833, 2021). A site's number counts its element's sites in the structure's order.", "The gradients are those of the magnetic state, whose order, uneven filling of the orbitals or slight distortion can give a site a gradient or an asymmetry that the structure's symmetry forbids. Where it makes a site's atoms differ, the largest is given. An NQR line leaves out the hyperfine field of that order, which would split it.", "The remaining notes are on the crystal's structure and ground state.", "r²SCAN+U can choose the wrong magnetic order, or give one to a crystal that really has none."], "caution": "Some of these results are doubtful; see the notes after them.", "values": {"sites": {"La": {"Vzz_1e21_V_per_m2": 3.84, "asymmetry": 0.0, "isotope": "139La", "quadrupole_coupling_size_MHz": 19.1, "highest_NQR_line_MHz": 4.1}, "Mn": {"Vzz_1e21_V_per_m2": 1.62, "asymmetry": 0.51, "Vzz_axis": "along ⟨100⟩", "isotope": "55Mn", "quadrupole_coupling_size_MHz": 12.9, "highest_NQR_line_MHz": 3.71}, "O1": {"Vzz_1e21_V_per_m2": 0.0}, "O2": {"Vzz_1e21_V_per_m2": -5.49, "asymmetry": 0.38, "isotope": "17O", "quadrupole_coupling_size_MHz": 3.4, "highest_NQR_line_MHz": 0.993}, "O3": {"Vzz_1e21_V_per_m2": 7.42, "asymmetry": 0.87, "isotope": "17O", "quadrupole_coupling_size_MHz": 4.59, "highest_NQR_line_MHz": 1.24}}}, "structure": {"cell": {"a": 8.781}, "sites": [["La", "8c", 0.1642, 0.1642, 0.1642], ["Mn", "12e", 0.3411, 0.5, 0], ["O", "2a", 0, 0, 0], ["O", "12d", 0.3555, 0, 0], ["O", "24f", 0.0357, 0.3322, 0.7125]], "relaxed_in": "r²SCAN+U (U = 1.7 eV on Mn)", "starting_structure": "a guess, made by putting other elements into another crystal's structure, and relaxing or resizing it with learned potentials"}, "ground_state": {"method": "r²SCAN+U", "program": "dft", "energy_above_hull_meV_per_atom": 0, "magnetic_order": "ferromagnetic"}, "notes_on_the_results": {"notes": ["By Löwdin's projections, Mn's d orbitals hold 4.97 electrons, and dxy + dx²−y² − (dxz + dyz)/2 − dz² is +0.01, with z along the axis of Vzz. These counts move charge from anions to cations, so they compare only between sites with like neighbours, and to about 0.03 electron. A positive imbalance makes Vzz more positive, but uneven p orbitals, which aren't counted, often outweigh it.", "At La, O2 and O3, a coarser mesh of k-points may change the gradient by up to a quarter, or by 0.04 × 10²¹ V/m² where it is small.", "Where the asymmetry is near 1, Vzz's sign and axis say little.", "The remaining notes are on the crystal's structure and ground state.", "The electrons with a U may settle in several states, and this is the lowest that a search found in this cell.", "The ground state's Fermi level lies about 0.1 eV below a gap of about 2.1 eV, with 2 holes between them for every 29 atoms.", "The crystal comes out as a metal with its U, which suits insulators: a U favours moments, and an order of charges or orbitals that would open a gap can be missed."]}, "run_times": {"this_property": ["r²SCAN+U single point with electric field gradients, 2 runs (29 atoms, spin-polarised): 74 s (6×6×6 k-mesh) and 1.9 min (7×7×7 k-mesh) on 16 vCPUs (Intel Xeon).", "r²SCAN+U single point (29 atoms, 256 k-points, spin-polarised): 55 s on 16 vCPUs (AMD EPYC).", "Together these used 64 vCPU-minutes."]}}